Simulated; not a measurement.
{"formula": "Hf3O3N2", "space_group": "Cm", "property": "Seebeck coefficient against doping and temperature", "of": {"carriers": "electrons"}, "method": {"name": "Boltzmann equation at a constant relaxation time, on r²SCAN's bands with spin–orbit coupling", "program": "The DFT code and BoltzTraP2 26.3.1", "known_error": "In our only tests with gaps over 1 eV in r²SCAN, on three oxides and TiCoSb, whose gaps reach 2.2 eV, it fell short of all 14 measured coefficients, typically by a third. Our checks add no k-points between the lines that a note describes, so a value can occasionally be off by several times what they show, above all where many bands cross near an edge, as in a supercell."}, "notes": ["Each mass is that of one parabolic band with as many electrons and the same conductivity or Seebeck coefficient.", "While one sign of carrier conducts, the coefficient depends on how the relaxation time changes with energy, and not on its length. The second set of values has scattering in proportion to the density of states, which in doped crystals missed measurements by more, nearly always falling short, and sometimes had the wrong sign.", "The highest power factor is sought among the dopings of 10¹⁷ to 10²¹ per cm³ that give the coefficient the carriers' own sign, and leave the Fermi level within 0.5 eV of the gap.", "Doping only moves the Fermi level in the static crystal's bands, which is crude at 10²¹ per cm³. Phonon drag and polarons are left out, and whether the crystal can be so doped or so heated isn't calculated.", "The remaining notes are on the crystal's structure and ground state.", "The gap in r²SCAN is typically 20 to 30% too narrow, by our tests."], "caution": "Some of these results are doubtful; see the notes after them.", "values": {"net_doping_per_cm3": [1e+18, 1e+19, 1e+20, 1e+21], "seebeck_coefficient_microvolt_per_K": {"300 K": [-589, -391, -199, -42], "600 K": [-660, -461, -264, -83], "900 K": [-700, -502, -304, -117]}, "seebeck_coefficient_with_scattering_by_density_of_states_microvolt_per_K": {"300 K": [-551, -354, -171, -30], "600 K": [-632, -434, -239, -59], "900 K": [-670, -472, -275, -84]}, "seebeck_coefficient_by_axis_microvolt_per_K": {"best conducting": {"300 K": [-591, -393, -201, -45], "600 K": [-662, -464, -267, -84], "900 K": [-701, -503, -305, -116]}, "second": {"300 K": [-559, -361, -171, -15], "600 K": [-635, -437, -244, -92], "900 K": [-700, -502, -307, -146]}, "third": {"300 K": [-594, -396, -198, 5], "600 K": [-637, -438, -236, -33], "900 K": [-666, -467, -269, -93]}}, "conductivity_over_relaxation_time_1e18_per_ohm_m_s": {"300 K": [0.026, 0.26, 2.5, 21], "600 K": [0.023, 0.23, 2.3, 19], "900 K": [0.021, 0.21, 2.1, 18]}, "conductivity_over_relaxation_time_by_axis_1e18_per_ohm_m_s": {"best conducting": {"300 K": [0.068, 0.67, 6.6, 57], "600 K": [0.062, 0.62, 6.1, 53], "900 K": [0.056, 0.56, 5.6, 48]}, "second": {"300 K": [0.0062, 0.061, 0.55, 2.9], "600 K": [0.0044, 0.044, 0.42, 3.0], "900 K": [0.0037, 0.037, 0.36, 3.1]}, "third": {"300 K": [0.0038, 0.038, 0.38, 2.0], "600 K": [0.0033, 0.032, 0.31, 1.7], "900 K": [0.0025, 0.025, 0.24, 1.5]}}, "fermi_level_above_the_conduction_band_bottom_eV": {"300 K": [-0.11, -0.05, 0.02, 0.17], "600 K": [-0.28, -0.16, -0.03, 0.16], "900 K": [-0.46, -0.29, -0.1, 0.14]}, "conductivity_mass_in_electron_masses": {"300 K": [1.1, 1.1, 1.1, 1.4], "600 K": [1.2, 1.2, 1.2, 1.5], "900 K": [1.4, 1.4, 1.4, 1.6]}, "seebeck_mass_in_electron_masses": {"300 K": [2.1, 2.1, 2.0, 1.4], "600 K": [1.8, 1.8, 1.8, 1.4], "900 K": [1.6, 1.6, 1.6, 1.5]}, "highest_power_factor_over_relaxation_time_1e10_W_per_m_K2_s": {"300 K": 10, "600 K": 20, "900 K": 28}, "doping_at_that_power_factor_per_cm3": {"300 K": 2e+20, "600 K": 3e+20, "900 K": 5e+20}, "seebeck_coefficient_at_that_power_factor_microvolt_per_K": {"300 K": -160, "600 K": -172, "900 K": -173}, "gap_of_these_bands_eV": 3.55}, "structure": {"cell": {"a": 10.465, "b": 4.037, "c": 10.541, "beta": 90.37}, "sites": [["Hf", "2a", 0, 0, 0], ["Hf", "2a", 0.0023, 0, 0.378], ["Hf", "2a", 0.0527, 0, 0.6809], ["Hf", "2a", 0.6686, 0, 0.1891], ["Hf", "2a", 0.7135, 0, 0.5004], ["Hf", "2a", 0.7164, 0, 0.8716], ["O", "2a", 0.1076, 0, 0.1846], ["O", "2a", 0.1689, 0, 0.866], ["O", "2a", 0.8147, 0, 0.3211], ["O", "2a", 0.8191, 0, 0.0563], ["O", "2a", 0.9043, 0, 0.5531], ["O", "2a", 0.9083, 0, 0.8248], ["N", "2a", 0.1591, 0, 0.5114], ["N", "2a", 0.5565, 0, 0.3553], ["N", "2a", 0.5621, 0, 0.0102], ["N", "2a", 0.6225, 0, 0.6931]], "relaxed_in": "r²SCAN", "starting_structure": "a calculated one from the Alexandria database"}, "ground_state": {"method": "r²SCAN", "program": "dft", "energy_above_hull_meV_per_atom": 20, "magnetic_order": "none"}, "notes_on_the_results": {"notes": ["The bands have a gap of 3.55 eV, against a gap of 3.59 eV without spin–orbit coupling.", "Within 0.3 eV of their bottom, the conduction bands have minima at the zone-boundary point k = (1, 0, 0) (one valley) and at the zone-boundary point k = (1, 0, −0.5) (one valley, 0.23 eV higher). Here k is in the reciprocal axes of the conventional cell. Valleys with a barrier of under 15 meV between them count as one. Where two bands cross, the interpolation can make the crossing look like a valley.", "The sums count the calculated bands' states within 1.2 eV of the band edges, with BoltzTraP2's limit on the Fermi function's argument (fd._FD_XMAX) set to 60. For the second set, our script finds the mean squared velocity at each energy in bins of 0.005 meV, on up to eight randomly shifted k-meshes.", "BoltzTraP2 interpolated the bands from 704 k-points that symmetry leaves distinct, and misses further points near the edges by about 1 meV. The crystal's lattice planes lie up to 10.5 Å apart, so each k-point near a band edge was put on a line of 12 across the zone, at right angles to those planes. As a check, the sums were repeated with lines of half as many, and with a Fourier series that is smoother from one line to the next, each time with other random shifts. That changes the given tables of Seebeck coefficients and conductivities by 1% or less, with a coefficient's size taken as at least 86 μV/K and at most 500.", "The values without an axis are for grains of all orientations side by side. In so low a symmetry the axes are the conductivity's principal ones, which are found anew at each doping and temperature. It can conduct under 5% as well along the third as it does at best, so the coefficient there is of little use.", "The remaining notes are on the crystal's structure and ground state.", "The crystal lies 20 meV per atom above another structure of this formula, one from our own calculations in space group Cmc2_1."]}, "run_times": {"this_property": ["r²SCAN+SOC single point with band energies, 7 runs (16 atoms, 48 k-points): from 64 s (bands at 53 k-points) to 5.9 min (bands at 135 k-points) on 16 vCPUs, summing to 17 min.", "BoltzTraP2, band interpolation and Boltzmann transport, 3 runs (16 atoms, 20 bands): from 27 s (443 irreducible k-points) to 39 s (704 irreducible k-points) on 4 vCPUs (AMD EPYC), summing to 95 s.", "BoltzTraP2, band interpolation and search for valleys (16 atoms, 20 bands, 304 irreducible k-points): 4 s on 4 vCPUs (AMD EPYC).", "Together these used 4.6 vCPU-hours."]}}